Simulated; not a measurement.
{"formula": "CaCu2S2", "space_group": "P-3m1", "property": "point defect", "of": {"defect": "interstitial S"}, "method": {"name": "r²SCAN supercell at one k-point, searched from several starting structures in PBEsol, corrected for its size, and set against HSE06's band edges", "program": "VASP 6.6.1, with our DFT code for the band edges and the permittivity, and pydefect 0.10.1 for the correction", "known_error": "This sort of defect wasn't checked systematically, but donors' levels deeper than 0.1 eV were 0.4 eV from measured ones on average, and anion vacancies' 0.6 eV; formation energies were 0.5 eV off for Schottky and Frenkel pairs, nearly all in halides, and a like calculation of neutral oxygen vacancies was 0.8 eV off."}, "notes": ["Charges from 0 to −2 were calculated, in a supercell of 60 atoms whose images lie 10.1 Å apart. There, at one mean-value k-point, away from Γ, VASP relaxed eleven defect structures with PBEsol, and then, with r²SCAN, the best at each charge that the defect held. A relaxation stops, often at its first step in the second functional, once it is predicted to gain under 4 meV more in the first or 8 meV in the second, and that gain is counted. One that runs out of steps may have up to 50 meV left. The size correction (after Kumagai and Oba) uses a static permittivity of 12.3 to 13.0 by axis.", "The remaining notes are on the crystal's structure and ground state.", "r²SCAN puts Cu's and Ag's filled d levels too high, so such a compound's gap is typically 0.6 to 1.1 eV too narrow, and can close."], "caution": "The crystal's structure or ground state is in some doubt; see the notes after the results.", "structure": {"cell": {"a": 3.894, "c": 6.506}, "sites": [["Ca", "1a", 0, 0, 0], ["Cu", "2d", "1/3", "2/3", 0.3744], ["S", "2d", "1/3", "2/3", 0.7412]], "relaxed_in": "r²SCAN", "starting_structure": "a measured one from the Crystallography Open Database"}, "values": {"host_band_gap_eV": 2.42, "stable_charges": [0, -2], "further_charges_may_be_stable": true, "transition_levels": [{"charges": "0/-2", "above_valence_band_eV": 1.8, "below_conduction_band_eV": 0.62}], "formation_energy_with_fermi_level_at_valence_band_top_eV": {"0": 2.83, "-1": 4.78, "-2": 6.43}, "formation_energy_with_fermi_level_in_mid_gap_eV": 2.83, "growth_for_these_energies": {"favours_the_defect": "most", "chemical_potentials_from_elements_at_0_K_eV": {"S": -0.67}, "in_equilibrium_with": ["the phases into which the crystal would decompose, in its place", "elemental Cu", "solid Cu₃S₂ (structure by analogy)"]}, "capture_of_a_carrier": {"charge_before": -2, "captures": "hole", "zero_phonon_line_eV": 1.65, "relaxation_energy_eV": 0.3, "mean_phonon_energy_meV": 24, "huang_rhys_factor": 12.5, "classical_barrier_to_nonradiative_capture_eV": 1.52, "emission_peak_if_radiative_eV": 1.35, "emission_width_at_300_K_eV": 0.3}}, "ground_state": {"method": "r²SCAN", "program": "our DFT code", "energy_above_hull_meV_per_atom": 17, "magnetic_order": "none"}, "notes_on_the_results": {"notes": ["Aligned by the mean electrostatic potential, HSE06's valence-band top lies 0.69 eV below r²SCAN's, and its conduction-band bottom 0.10 eV above r²SCAN's, whose gap is 1.63 eV with the supercell's settings. Unless it is said below, a deep level stays put while those edges move, so its depth changes by that edge's shift.", "The level (0/−2) takes more than one electron at once (negative U), and there the charge −1 lies 0.15 eV higher.", "At a charge of −2, it has 5 Cu at 2.21 to 2.83 Å and 2 Ca at 2.90 Å. At a charge of 0, it has 1 S at 2.03 Å and 3 Cu at 2.27 to 2.35 Å, and one S atom has moved 0.9 Å away from it.", "These energies put the crystal 17 meV per atom above its competing phases of other formulas, which is within the functional's error, so it is taken as level with them, which narrows the chemical potentials' range or fixes them. From its element at 0 K, whatever else that would form, it costs 0.67 eV less.", "At a charge of −2 the defect can capture a hole from the valence-band top, which frees 1.65 eV. The atoms then move, by 3.4 amu^½ Å in mass-weighted distance, and give 0.30 eV to phonons, so the emission peaks at 1.35 eV. Of that relaxation, 0.12 eV is the correction for the cell's size, mostly for the ions' polarisation beyond it. The motion and its forces are only those within the cell. By the forces that set off that motion, the phonons' mean energy is 24 meV, and so the Huang–Rhys factor is 12. That makes the band 0.20 eV wide at half its height in the cold, and 0.30 eV at 300 K. The two states' parabolas cross 1.5 eV up, which is the classical barrier to capture without light. Any error in HSE06's gap passes into these energies. This capture is at the level (−1/−2), 1.65 eV above the valence-band top and 0.77 eV below the conduction-band bottom. That isn't among the levels above, since the state at a charge of −1 misses being stable by 0.15 eV where it comes nearest. In that state, with one unpaired electron and 51% of the atoms' spin on two Cu and one S, it has 6 Cu at 2.21 to 3.02 Å and 2 Ca at 2.95 to 3.03 Å. Stiff modes rule the phonons' mean energy, so the Huang–Rhys factor is a lower bound. In our tests in GaN, this method's emission peaks were 0.15 to 0.9 eV too low.", "No run was made at a positive charge, since the search stops where PBEsol shows no level of the defect's own for more holes, so such a state isn't ruled out.", "Each charge's spin was chosen at a k-point that splits degenerate levels, and in PBEsol unless another came close there, so a higher one may be the true one. Only its likeliest places were calculated, so a lower one may have been missed. Only the nearest neighbours are listed, so longer bonds may be left out. HSE06 often makes so wide a gap too narrow, by a few tenths of an eV or, in the widest, by over 2 eV, so levels may lie further from one edge or both than is given, and one just inside the true gap may be missed. The edges' error also passes into the formation energies of charged states, and of those with a shallow or localised carrier.", "The remaining notes are on the crystal's structure and ground state.", "Only estimates put some other structures of this formula higher, so one may still be lower. They rest partly on a stored DFT result in our DFT code's r²SCAN+rVV10, shifted by a fit to the scale of our DFT code's r²SCAN, and partly on a structure that a learned potential relaxed, and DFT didn't."]}, "run_times": {"this_property": ["Our DFT code, r²SCAN single point (5 atoms, 144 k-points): 5 s on 4 vCPUs (AMD EPYC).", "Our DFT code, HSE06 single point with band energies (5 atoms, 144 k-points, bands at 2 k-points): 21 s on 16 vCPUs (AMD EPYC).", "Our DFT code, r²SCAN single point with band energies (5 atoms, 243 k-points, bands at 4 k-points): 5 s on 4 vCPUs (AMD EPYC).", "Our DFT code, r²SCAN DFPT Γ-point phonons, permittivity and Born charges with their ground state (5 atoms, 196 k-points, further k-points of its own for the field's response): 46 s on 4 vCPUs (AMD EPYC).", "pydefect, finite-size charge corrections, 14 runs: 2 to 6 s each on 4 vCPUs (AMD EPYC), summing to 45 s.", "Its runs, timed or not, include those on the perfect crystal, and any on an element, but not those behind its hull of competing phases."]}}